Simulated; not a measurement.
{"material": "amorphous B₆₉Al₂₆Si₅ oxynitride with 18% N", "family": "silicate glasses and oxynitrides", "design": {"base": "B", "second": "Si", "second_percent": 5, "third": "Al", "third_percent": 26, "fourth": null, "fourth_percent": 0, "nitrogen": 18}, "nominal_atomic_percent": {"Al": 10.84, "B": 28.76, "N": 10.5, "O": 47.82, "Si": 2.08}, "method": "One cell of this glass, which learned potentials quenched from the melt and DFT then relaxed. One cell's values scatter about the glass's. Springs kept the hot anions from pairing. So fast a quench leaves more disorder than a real glass has, and the composition may really crystallise or unmix. VASP then calculated the cells in r²SCAN+rVV10 at one k-point, without spin. A cell counts as relaxed if no force is over 0.15 eV/Å. A learned potential proposes how the ions follow a strain or a field, and directions in which it slides are pinned. That can leave one cell's modulus a fifth too high. The moduli are Voigt's averages, an upper bound. Neighbours are counted within 1.32 times the cation's usual distance to its three nearest anions, and their means are over the cations. The mean bond length averages each kind of bond's median. The formation energy is from the elements' crystals and molecules, whose runs had their own cutoff and k-meshes, with no correction. The electrons' responses are plain r²SCAN's. The spectrum is of independent electrons on a finer mesh, with the empty bands raised by HSE06's shift. Tauc's line is fitted where α is 30,000 to 200,000 per cm, and no gap is given where it ends well below the cells' lowest transitions. The index is at 633 nm, from ε∞ in a finite field, with that spectrum's dispersion.", "check_against_measurements": {"summary": "Against measurements on dense films and bulk glasses of oxides and oxynitrides, this method's mean error, and its root-mean-square error in a change, were: density 1% low and 5% (45 cases); Young's modulus 18% low and 21% (29 cases); index 1% high and 3% (34 cases); dielectric constant κ 3% low and 37% (76 cases); Tauc gap 13% low and 23% (31 cases, and 1 with no value). Over amorphous materials of all sorts, they were 1% high and 2% for 50 bond lengths, and 1% high and 13% for 53 coordination numbers. No formation energy or thermal conductivity was compared.", "properties": {"density": {"bar": "met", "least_change_taken_as_resolved": "12%"}, "Young's modulus": {"bar": "missed, with an error in a change of 21% (23% among films), against a bar of 11% and 64% for predicting no change", "least_change_taken_as_resolved": "26%"}, "refractive index": {"bar": "missed, with an error in a change of 4.1% among films, against a bar of 3.5% and 19% for predicting no change", "least_change_taken_as_resolved": "7%"}, "dielectric constant κ": {"bar": "missed, with an error in a change of 37% (45% among films), against a bar of 15% and 90% for predicting no change", "least_change_taken_as_resolved": "57%"}, "Tauc gap": {"bar": "missed, with an error in a change of 23%, against a bar of 9% and 39% for predicting no change", "least_change_taken_as_resolved": "26%"}, "mean bond length": {"bar": "missed, with an error in a change of 2.7% among films, against a bar of 2% and 22% for predicting no change", "least_change_taken_as_resolved": "4%"}, "mean coordination number": {"bar": "missed, with an error in a change of 13% (15% among films), against a bar of 10% and 69% for predicting no change", "least_change_taken_as_resolved": "17%"}}}, "atoms_in_the_cell": {"Al": 11, "B": 29, "N": 10, "O": 49, "Si": 2}, "density_g_per_cm3": 2.285, "youngs_modulus_gpa": 71.976, "mean_coordination": 3.476, "mean_bond_length_angstrom": 1.553, "formation_energy_ev_per_atom": -2.392, "static_dielectric_constant": 5.104, "refractive_index": 1.604, "tauc_gap_ev": 5.872, "bulk_modulus_gpa": 54.289, "shear_modulus_gpa": 28.137, "electronic_dielectric_constant": 2.531, "hse06_gap_between_levels_at_gamma_ev": 5.499, "failures": [], "structure_from_the_learned_potential": {"cubic_cell_side_angstrom": 10.488, "positions_angstrom": {"Al": [[0.852, 3.922, 9.161], [0.189, 0.066, 5.313], [7.56, 0.205, 5.455], [4.821, 0.791, 8.099], [3.665, 9.246, 9.972], [7.65, 6.435, 0.154], [1.989, 6.775, 8.954], [8.711, 3.785, 9.99], [6.619, 8.893, 8.386], [2.19, 7.344, 1.568], [9.201, 10.095, 8.004]], "B": [[5.014, 6.969, 0.71], [6.827, 2.825, 4.677], [9.897, 6.54, 0.906], [10.037, 2.936, 1.294], [6.756, 8.009, 6.289], [3.654, 1.38, 5.555], [2.34, 10.333, 1.839], [7.884, 3.572, 2.489], [2.865, 9.902, 6.783], [9.668, 7.304, 7.797], [6.942, 10.146, 2.732], [3.269, 1.727, 3.216], [6.522, 8.732, 0.603], [2.686, 7.434, 6.319], [8.536, 6.478, 5.671], [10.204, 5.044, 4.91], [8.704, 8.75, 1.724], [1.283, 10.17, 8.084], [7.369, 1.432, 8.772], [5.216, 1.298, 1.812], [4.806, 2.358, 10.279], [6.218, 5.537, 2.461], [3.887, 6.178, 2.872], [9.685, 4.896, 7.149], [5.302, 4.992, 4.676], [0.867, 1.617, 3.154], [2.743, 2.265, 8.79], [0.425, 9.19, 2.929], [1.788, 6.107, 4.352]], "N": [[2.62, 6.539, 3.305], [3.414, 2.146, 4.552], [6.031, 7.389, 7.35], [8.665, 3.267, 1.361], [2.127, 0.911, 2.773], [3.822, 0.527, 6.602], [5.075, 5.476, 3.306], [7.371, 9.325, 1.578], [9.1, 6.213, 6.998], [3.841, 1.812, 9.34]], "O": [[0.8, 5.182, 4.112], [5.065, 9.698, 8.892], [1.862, 6.614, 5.645], [2.57, 7.847, 10.256], [5.039, 4.815, 7.976], [7.122, 8.076, 9.993], [0.218, 10.37, 8.818], [9.28, 5.691, 0.033], [9.186, 0.124, 6.281], [7.132, 4.941, 9.733], [4.204, 2.08, 2.257], [0.464, 7.316, 8.259], [4.939, 3.705, 10.443], [4.954, 6.359, 9.926], [1.652, 2.595, 8.265], [7.658, 10.064, 3.852], [1.366, 10.356, 6.677], [7.36, 4.867, 2.519], [7.557, 7.39, 5.365], [10.219, 4.27, 6.048], [6.807, 1.761, 5.499], [2.565, 9.717, 8.365], [9.797, 4.298, 8.371], [1.991, 5.138, 9.379], [6.127, 3.982, 5.019], [5.14, 8.471, 0.669], [3.004, 8.713, 6.056], [7.664, 0.013, 8.729], [8.825, 7.416, 1.335], [0.431, 9.185, 4.248], [1.63, 9.076, 2.137], [6.253, 6.46, 1.376], [7.604, 2.734, 3.534], [8.298, 2.253, 9.219], [0.644, 6.638, 1.264], [0.036, 3.208, 0.012], [6.759, 9.406, 6.45], [0.405, 2.493, 2.234], [9.788, 9.405, 2.168], [8.835, 8.386, 7.981], [3.275, 6.861, 7.516], [3.169, 10.297, 0.802], [3.915, 6.649, 1.526], [9.085, 5.797, 4.617], [5.611, 1.493, 0.51], [6.194, 1.803, 8.241], [5.797, 0.403, 2.652], [4.669, 5.77, 5.619], [0.262, 1.466, 4.34]], "Si": [[4.859, 6.213, 7.165], [5.501, 4.881, 9.511]]}}, "structure_relaxed_by_dft": {"cubic_cell_side_angstrom": 10.495, "positions_angstrom": {"Al": [[0.848, 3.913, 9.175], [0.191, 0.047, 5.328], [7.571, 0.197, 5.465], [4.829, 0.794, 8.1], [3.675, 9.258, 9.976], [7.663, 6.45, 0.158], [1.992, 6.772, 8.964], [8.724, 3.809, 9.99], [6.633, 8.907, 8.386], [2.196, 7.363, 1.562], [9.21, 10.102, 8.021]], "B": [[5.014, 6.988, 0.712], [6.833, 2.827, 4.683], [9.913, 6.541, 0.914], [10.012, 2.926, 1.297], [6.752, 8.008, 6.295], [3.644, 1.384, 5.548], [2.34, 10.355, 1.822], [7.87, 3.565, 2.471], [2.867, 9.92, 6.793], [9.679, 7.31, 7.803], [6.942, 10.137, 2.737], [3.265, 1.73, 3.189], [6.531, 8.749, 0.595], [2.682, 7.444, 6.33], [8.54, 6.474, 5.669], [10.2, 5.024, 4.903], [8.71, 8.757, 1.73], [1.283, 10.178, 8.105], [7.382, 1.446, 8.772], [5.228, 1.277, 1.809], [4.848, 2.355, 10.292], [6.21, 5.541, 2.45], [3.882, 6.205, 2.888], [9.7, 4.898, 7.145], [5.303, 5.001, 4.672], [0.85, 1.616, 3.165], [2.766, 2.271, 8.829], [0.434, 9.19, 2.934], [1.78, 6.121, 4.361]], "N": [[2.618, 6.555, 3.319], [3.402, 2.128, 4.529], [6.023, 7.399, 7.355], [8.64, 3.255, 1.339], [2.11, 0.931, 2.741], [3.815, 0.546, 6.61], [5.075, 5.484, 3.304], [7.379, 9.328, 1.58], [9.131, 6.222, 6.987], [3.87, 1.815, 9.367]], "O": [[0.801, 5.187, 4.123], [5.072, 9.708, 8.889], [1.851, 6.634, 5.653], [2.579, 7.852, 10.251], [5.039, 4.818, 7.982], [7.132, 8.08, 9.991], [0.217, 10.386, 8.838], [9.291, 5.694, 0.035], [9.194, 0.109, 6.294], [7.147, 4.976, 9.719], [4.211, 2.07, 2.232], [0.474, 7.322, 8.262], [4.994, 3.703, 10.455], [4.94, 6.358, 9.938], [1.664, 2.582, 8.307], [7.655, 10.062, 3.864], [1.364, 10.35, 6.69], [7.353, 4.865, 2.494], [7.556, 7.384, 5.373], [10.203, 4.247, 6.041], [6.836, 1.764, 5.511], [2.574, 9.743, 8.384], [9.81, 4.309, 8.375], [1.99, 5.133, 9.381], [6.126, 3.985, 5.02], [5.148, 8.493, 0.655], [3.016, 8.722, 6.081], [7.675, 0.02, 8.747], [8.832, 7.416, 1.343], [0.446, 9.18, 4.258], [1.637, 9.088, 2.131], [6.253, 6.475, 1.375], [7.598, 2.737, 3.527], [8.307, 2.279, 9.21], [0.654, 6.646, 1.273], [0.029, 3.218, 0.023], [6.771, 9.413, 6.463], [0.352, 2.499, 2.266], [9.795, 9.398, 2.185], [8.843, 8.392, 7.992], [3.275, 6.856, 7.527], [3.18, 10.305, 0.793], [3.918, 6.699, 1.543], [9.072, 5.773, 4.613], [5.654, 1.484, 0.517], [6.201, 1.807, 8.24], [5.78, 0.37, 2.659], [4.667, 5.775, 5.622], [0.276, 1.45, 4.365]], "Si": [[4.857, 6.218, 7.17], [5.514, 4.892, 9.515]]}}, "run_times": ["melt and quench on the learned potential PET-MAD-S 1.6 (with VASP's single points, to correct its pressure), 6 runs (98 to 103 atoms): 8,010 to 8,315 s each on 4 vCPUs (AMD EPYC).", "r²SCAN+rVV10 relaxation in VASP, 6 runs (98 to 103 atoms): 315 to 520 s each on 16 vCPUs (AMD EPYC).", "r²SCAN response to a field in VASP, 4 runs (98 to 103 atoms): 901 to 1,214 s each on 16 vCPUs (AMD EPYC, Intel Xeon).", "r²SCAN+rVV10 force constants in VASP, 4 runs (98 to 103 atoms): 460 to 771 s each on 16 vCPUs (AMD EPYC).", "r²SCAN+rVV10 elastic constants in VASP, 6 runs (98 to 103 atoms): 624 to 1,373 s each on 16 vCPUs (AMD EPYC).", "HSE06 levels in VASP, 4 runs (98 to 103 atoms): 87 to 150 s each on 16 vCPUs (AMD EPYC, Intel Xeon).", "r²SCAN optical spectrum in VASP, 4 runs (98 to 103 atoms): 429 to 630 s each on 16 vCPUs (AMD EPYC).", "r²SCAN response to a field in VASP (again, by damped steps, as the Born charges had missed their sum rule) (101 atoms): 1,775 s on 16 vCPUs (AMD EPYC)."]}